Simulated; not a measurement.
{"formula": "Ga2GeO5", "space_group": "Pnnm", "property": "Bader charges", "method": {"name": "r²SCAN, with Bader's analysis of the density", "program": "our DFT code", "known_error": "In our tests on over 100 crystals, our DFT code's and VASP's mean charges of an element differed by 0.01 e in the median, and by about 0.3 e at most, in perchlorates, where our DFT code's match a calculation with all the electrons."}, "notes": ["A Bader charge is not an oxidation state: in a salt it's usually smaller, and in an alloy it also counts how the atoms share the space.", "Our own script averages the atoms' charges, and gives any maximum of the density on a bond between two like atoms of a non-metal or metalloid to those atoms.", "The remaining notes are on the crystal's structure and ground state.", "The gap in r²SCAN is typically 20 to 30% too narrow, by our tests."], "values": {"mean_charges_e": {"Ga": 2.03, "Ge": 2.5, "O": -1.31}, "mean_basin_volumes_Å3": {"Ga": 7.6, "Ge": 7.6, "O": 14.3}}, "structure": {"cell": {"a": 8.12, "b": 8.286, "c": 5.842}, "sites": [["Ga", "4e", 0, 0, 0.2437], ["Ga", "4g", 0.1304, 0.3601, 0], ["Ge", "4g", 0.2464, 0.7511, 0], ["O", "4g", 0.0741, 0.1367, 0], ["O", "4g", 0.1003, 0.5983, 0], ["O", "4g", 0.4309, 0.638, 0], ["O", "8h", 0.2289, 0.8732, 0.2439]], "relaxed_in": "r²SCAN", "starting_structure": "a calculated one from the Materials Cloud three-dimensional crystals database, as copied in the data set Massive Atomic Diversity"}, "ground_state": {"method": "r²SCAN", "program": "our DFT code", "energy_above_hull_meV_per_atom": 14, "magnetic_order": "none"}, "notes_on_the_results": {"notes": ["The basins leave out 4% of the cell, where the density is under 0.001 electrons per bohr³."]}, "run_times": {"this_property": ["Our DFT code, r²SCAN single point with Bader charges (32 atoms, 120 k-points): 17 s on 16 vCPUs (AMD EPYC)."]}}